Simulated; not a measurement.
{"material": "amorphous Si₀.₉P₀.₁O₂.₀₅ on GaN", "family": "amorphous insulators on GaN and silicon carbide", "design": {"channel": "GaN", "host": "Si", "guest": "P", "share": 0.1, "nitrogen": 0}, "what": "one cell of amorphous Si₀.₉P₀.₁O₂.₀₅", "formula": "O78P4Si34", "method": "Quenched from the melt with the learned potential PET-MAD, which also gave the vibrations, and relaxed with its cell in r²SCAN (our DFT code). The gap with vibrations is from one snapshot, so its difference from the gap at rest is noisy. A gap is at Γ. It passes over one filled level for every 20 anions, and up to as many empty ones that are spread over fewer than ten atoms. The optical permittivity is from r²SCAN in VASP.", "check_against_measurements": {"summary": "Barriers for holes were compared with 18 photoemission values from three groups, mostly of simple oxides on GaN. A change of insulator within one group's values was 0.63 eV off, against 1.03 eV for predicting no change, but among the metal oxides alone it was hardly better than predicting no change. Barriers for electrons failed the same check (1.6 eV off, no better than no change), and oxynitrides, the interface's own dipole and the other properties are unchecked.", "properties": {"barrier for holes": {"bar": "missed, with an error in a change of 0.63 eV, where 0.5 was allowed and predicting no change gives 1.03", "least_change_taken_as_resolved": "0.65 eV"}}, "failed": {"barrier for electrons": "an error in a change of 1.63 eV, against a bar of 0.50 and 1.60 for predicting no change"}}, "known_limit": "Against 12 measured cases on GaN and SiC, ten of this method's conduction edges were within about 0.8 eV, as often high as low. MgO's was about 3 eV too low, and that of an oxide of Al and Ti 1.5 eV too high. So a change in the barrier for electrons between insulators was no better than predicting none.", "caveats": ["By our own rule, a cell is partly crystallised if its cations' strongest Bragg peak is over half a perfect crystal's. Glassy ones have 0.15 to 0.4 of it, and some lie between.", "The hybrid's gaps of these glasses can miss those of real films by about 2 eV either way. Silica's is 9.9 eV against a measured 8.9 (Afanas'ev and Stesmans, 2000), and MgO's barriers on GaN are 2.3 eV for holes and 0.1 for electrons, against a measured 1.2 and 2.8 (Supardan and colleagues, 2019)."], "quench_ps": 13.8, "partly_crystallised": false, "density_g_cm3": 2.284, "optical_permittivity_zz": 2.161, "gap_ev": {"r2scan": 5.921, "hse06": 7.013, "dielectric_dependent_pbe0": 9.98, "dielectric_dependent_pbe0_with_vibrations": 9.944}, "cations": {"P": {"anions_around": 4.0, "median_bond_angstrom": 1.57}, "Si": {"anions_around": 4.0, "median_bond_angstrom": 1.618}}, "largest_force_left_ev_angstrom": 0.013, "structure_from_learned_potential": {"lattice_angstrom": [[11.873, 0.0, 0.0], [0.0, 11.873, 0.0], [0.0, 0.0, 11.873]], "sites_fractional": [["Si", 0.7167, 0.4163, 0.8954], ["O", 0.2296, 0.9169, 0.1272], ["O", 0.7354, 0.4061, 0.0292], ["O", 0.4092, 0.519, 0.7395], ["O", 0.5103, 0.6937, 0.4775], ["O", 0.0805, 0.967, 0.9654], ["Si", 0.0859, 0.4889, 0.3984], ["P", 0.9042, 0.7102, 0.1435], ["O", 0.2903, 0.3346, 0.6808], ["Si", 0.6054, 0.7894, 0.456], ["O", 0.5354, 0.6741, 0.8216], ["O", 0.0732, 0.3733, 0.474], ["Si", 0.213, 0.2432, 0.0277], ["O", 0.2878, 0.9067, 0.9188], ["O", 0.2452, 0.1319, 0.1039], ["O", 0.6168, 0.3301, 0.8635], ["O", 0.7261, 0.767, 0.8153], ["Si", 0.1265, 0.6476, 0.0799], ["O", 0.8666, 0.1194, 0.7039], ["O", 0.2317, 0.0575, 0.5294], ["Si", 0.3048, 0.4872, 0.0375], ["Si", 0.9483, 0.3955, 0.8034], ["O", 0.7148, 0.0575, 0.5576], ["O", 0.1433, 0.7559, 0.0004], ["Si", 0.5182, 0.2526, 0.9128], ["Si", 0.4126, 0.6192, 0.8304], ["O", 0.7799, 0.4477, 0.2426], ["O", 0.6532, 0.8103, 0.3278], ["O", 0.9386, 0.7388, 0.8058], ["O", 0.6736, 0.2637, 0.1946], ["O", 0.3433, 0.2268, 0.4301], ["O", 0.8553, 0.9313, 0.2993], ["O", 0.9541, 0.1477, 0.9461], ["O", 0.3819, 0.5006, 0.5285], ["Si", 0.3008, 0.2479, 0.788], ["Si", 0.337, 0.866, 0.7991], ["O", 0.3517, 0.5194, 0.1614], ["O", 0.352, 0.6284, 0.3486], ["O", 0.2953, 0.7007, 0.5502], ["Si", 0.2716, 0.5708, 0.258], ["Si", 0.6648, 0.6472, 0.7924], ["O", 0.0025, 0.2968, 0.7249], ["Si", 0.2028, 0.0331, 0.1925], ["O", 0.9815, 0.3707, 0.9324], ["O", 0.0934, 0.7044, 0.6662], ["O", 0.7172, 0.7559, 0.5249], ["Si", 0.5595, 0.9975, 0.8444], ["P", 0.4728, 0.2351, 0.4018], ["O", 0.9334, 0.2659, 0.3479], ["O", 0.9084, 0.9962, 0.0985], ["P", 0.6486, 0.0126, 0.0605], ["Si", 0.8433, 0.8358, 0.8026], ["Si", 0.9712, 0.2645, 0.0179], ["Si", 0.3899, 0.6294, 0.478], ["O", 0.9869, 0.5215, 0.7656], ["Si", 0.9778, 0.648, 0.7132], ["O", 0.8941, 0.6428, 0.6056], ["O", 0.4076, 0.2992, 0.8519], ["Si", 0.9882, 0.1718, 0.6728], ["Si", 0.7675, 0.6341, 0.5584], ["Si", 0.9507, 0.0128, 0.9712], ["O", 0.3839, 0.5539, 0.9478], ["Si", 0.2469, 0.1293, 0.416], ["O", 0.9879, 0.806, 0.1887], ["O", 0.2943, 0.3517, 0.0422], ["O", 0.7252, 0.0971, 0.0125], ["O", 0.8815, 0.2806, 0.1173], ["O", 0.1904, 0.6644, 0.1995], ["O", 0.5159, 0.1253, 0.4644], ["O", 0.8352, 0.9031, 0.6819], ["O", 0.3099, 0.1268, 0.7269], ["O", 0.7739, 0.5599, 0.4415], ["O", 0.6681, 0.0144, 0.7657], ["O", 0.5171, 0.1219, 0.8766], ["O", 0.5086, 0.2667, 0.0486], ["O", 0.5898, 0.939, 0.9678], ["Si", 0.8385, 0.5403, 0.3214], ["O", 0.993, 0.1882, 0.5363], ["O", 0.6886, 0.5966, 0.6651], ["Si", 0.1787, 0.638, 0.586], ["O", 0.5538, 0.0719, 0.1324], ["O", 0.8263, 0.7471, 0.0563], ["O", 0.2057, 0.5253, 0.6567], ["O", 0.9688, 0.509, 0.337], ["O", 0.2738, 0.0507, 0.3083], ["O", 0.4728, 0.2121, 0.2708], ["O", 0.813, 0.3828, 0.804], ["O", 0.6979, 0.5491, 0.8789], ["O", 0.993, 0.6202, 0.1032], ["O", 0.1903, 0.4738, 0.312], ["O", 0.092, 0.0855, 0.7009], ["O", 0.1781, 0.5373, 0.0195], ["O", 0.5584, 0.9109, 0.4989], ["O", 0.091, 0.2667, 0.0802], ["Si", 0.9587, 0.9407, 0.2096], ["Si", 0.5558, 0.2075, 0.1612], ["O", 0.667, 0.0285, 0.3434], ["O", 0.6935, 0.9234, 0.1451], ["O", 0.2084, 0.2275, 0.8897], ["O", 0.8735, 0.9359, 0.8899], ["Si", 0.7693, 0.3496, 0.1483], ["O", 0.8447, 0.6609, 0.251], ["Si", 0.2195, 0.0453, 0.6653], ["Si", 0.7716, 0.0243, 0.6772], ["Si", 0.6154, 0.032, 0.4692], ["P", 0.0242, 0.2568, 0.4295], ["O", 0.5301, 0.3372, 0.4363], ["O", 0.1127, 0.5982, 0.4736], ["O", 0.2545, 0.9182, 0.7016], ["O", 0.1324, 0.1966, 0.3833], ["Si", 0.7198, 0.9204, 0.2796], ["O", 0.4634, 0.9194, 0.7874], ["O", 0.3331, 0.7282, 0.8009], ["Si", 0.1837, 0.8859, 0.0021], ["Si", 0.3257, 0.4629, 0.6495], ["O", 0.0716, 0.013, 0.2376]]}, "structure_after_r2scan": {"lattice_angstrom": [[12.265, -0.597, 0.267], [-0.597, 11.665, 0.187], [0.267, 0.187, 11.864]], "sites_fractional": [["Si", 0.7187, 0.4213, 0.9031], ["O", 0.2111, 0.9302, 0.1298], ["O", 0.7489, 0.4182, 0.0341], ["O", 0.3916, 0.5338, 0.7336], ["O", 0.5094, 0.6821, 0.4832], ["O", 0.0879, 0.9762, 0.9556], ["Si", 0.0832, 0.4927, 0.3986], ["P", 0.9128, 0.6981, 0.1496], ["O", 0.2741, 0.3385, 0.6995], ["Si", 0.61, 0.779, 0.4536], ["O", 0.5382, 0.6808, 0.8036], ["O", 0.0769, 0.375, 0.478], ["Si", 0.2061, 0.2544, 0.0403], ["O", 0.2923, 0.9171, 0.9268], ["O", 0.2309, 0.1509, 0.127], ["O", 0.6187, 0.3278, 0.8799], ["O", 0.7324, 0.7659, 0.8215], ["Si", 0.1309, 0.6535, 0.0857], ["O", 0.8647, 0.1251, 0.7062], ["O", 0.2127, 0.0483, 0.544], ["Si", 0.3051, 0.5043, 0.0407], ["Si", 0.9462, 0.4025, 0.8008], ["O", 0.7327, 0.0625, 0.5431], ["O", 0.1342, 0.7638, 0.0012], ["Si", 0.5113, 0.2462, 0.9164], ["Si", 0.4118, 0.6323, 0.8234], ["O", 0.7891, 0.4219, 0.2536], ["O", 0.6406, 0.8013, 0.3193], ["O", 0.939, 0.7523, 0.7856], ["O", 0.6674, 0.2513, 0.1788], ["O", 0.3646, 0.1953, 0.4461], ["O", 0.8421, 0.9201, 0.289], ["O", 0.9648, 0.1521, 0.9422], ["O", 0.3592, 0.4971, 0.5257], ["Si", 0.2976, 0.2476, 0.7997], ["Si", 0.3296, 0.8745, 0.8037], ["O", 0.3503, 0.5427, 0.1608], ["O", 0.349, 0.643, 0.349], ["O", 0.3004, 0.705, 0.5513], ["Si", 0.2708, 0.5896, 0.2561], ["Si", 0.6625, 0.6473, 0.7914], ["O", 0.9983, 0.3065, 0.7226], ["Si", 0.1878, 0.0375, 0.206], ["O", 0.9856, 0.3799, 0.9267], ["O", 0.0959, 0.7158, 0.6516], ["O", 0.7215, 0.744, 0.5056], ["Si", 0.5571, 0.998, 0.8359], ["P", 0.4867, 0.217, 0.3999], ["O", 0.9696, 0.2443, 0.3429], ["O", 0.9171, 0.9873, 0.0913], ["P", 0.6475, 0.0044, 0.0471], ["Si", 0.8476, 0.8416, 0.794], ["Si", 0.9733, 0.2698, 0.0147], ["Si", 0.3835, 0.6308, 0.4773], ["O", 0.9815, 0.5331, 0.7532], ["Si", 0.9752, 0.6604, 0.6973], ["O", 0.8944, 0.6534, 0.5924], ["O", 0.412, 0.293, 0.8509], ["Si", 0.9904, 0.1755, 0.6797], ["Si", 0.7697, 0.6292, 0.5538], ["Si", 0.9627, 0.0139, 0.9636], ["O", 0.3886, 0.567, 0.9453], ["Si", 0.2485, 0.1198, 0.4288], ["O", 0.9869, 0.8041, 0.1965], ["O", 0.2934, 0.3662, 0.0462], ["O", 0.7282, 0.0947, 0.9976], ["O", 0.8766, 0.2753, 0.1095], ["O", 0.1999, 0.6838, 0.1968], ["O", 0.5407, 0.1195, 0.4664], ["O", 0.8296, 0.909, 0.674], ["O", 0.2985, 0.1286, 0.7348], ["O", 0.7727, 0.5392, 0.4502], ["O", 0.6631, 0.016, 0.7514], ["O", 0.5189, 0.1182, 0.8746], ["O", 0.4911, 0.246, 0.0533], ["O", 0.5863, 0.9308, 0.9554], ["Si", 0.8398, 0.522, 0.3312], ["O", 0.0075, 0.1785, 0.5421], ["O", 0.6933, 0.5955, 0.668], ["Si", 0.1784, 0.6422, 0.5843], ["O", 0.5543, 0.0525, 0.1221], ["O", 0.847, 0.7281, 0.0561], ["O", 0.1923, 0.528, 0.6609], ["O", 0.9651, 0.5042, 0.3526], ["O", 0.2553, 0.04, 0.3208], ["O", 0.4766, 0.1777, 0.2741], ["O", 0.8138, 0.3904, 0.8132], ["O", 0.6829, 0.5482, 0.8818], ["O", 0.0018, 0.6128, 0.1221], ["O", 0.1802, 0.4857, 0.3032], ["O", 0.0837, 0.0906, 0.7178], ["O", 0.184, 0.5485, 0.0256], ["O", 0.5785, 0.901, 0.5021], ["O", 0.0852, 0.2798, 0.0807], ["Si", 0.9523, 0.9362, 0.2087], ["Si", 0.5503, 0.1872, 0.156], ["O", 0.6727, 0.0257, 0.3298], ["O", 0.6902, 0.9155, 0.1312], ["O", 0.2094, 0.2249, 0.9063], ["O", 0.8857, 0.94, 0.8803], ["Si", 0.7725, 0.3422, 0.1449], ["O", 0.8449, 0.6438, 0.2562], ["Si", 0.2035, 0.0442, 0.681], ["Si", 0.7716, 0.0282, 0.6679], ["Si", 0.6331, 0.0292, 0.4618], ["P", 0.0459, 0.2506, 0.4332], ["O", 0.5386, 0.3325, 0.4134], ["O", 0.119, 0.6027, 0.4708], ["O", 0.2373, 0.9173, 0.72], ["O", 0.1614, 0.2113, 0.4003], ["Si", 0.7128, 0.915, 0.2658], ["O", 0.4555, 0.9288, 0.777], ["O", 0.3332, 0.7354, 0.8059], ["Si", 0.1796, 0.8985, 0.0028], ["Si", 0.3056, 0.4691, 0.654], ["O", 0.0581, 0.0161, 0.2482]]}, "run_times": ["r²SCAN and HSE06 on the channel's crystal in our DFT code (4 atoms): 11 s on 16 vCPUs (Intel Xeon).", "melt, quench and vibrations of the glass with PET-MAD, 6 runs (116 atoms): 1,612 to 3,331 s each on 4 vCPUs (AMD EPYC, Intel Xeon).", "r²SCAN relaxation of the glass in our DFT code, 6 runs (116 atoms): 200 to 483 s each on 16 vCPUs (AMD EPYC).", "levels of the glass in our DFT code, once with HSE06 and twice with dielectric-dependent PBE0, 6 runs (116 atoms): 255 to 432 s each on 16 vCPUs (AMD EPYC, Intel Xeon).", "melt and quench of the insulator on the channel with PET-MAD, 10 runs (299 atoms): 1,452 to 3,161 s each on 16 vCPUs (AMD EPYC).", "r²SCAN relaxation of the stack in our DFT code, 10 runs (389 atoms): 347 to 1,696 s each on 16 vCPUs (AMD EPYC, Intel Xeon)."]}